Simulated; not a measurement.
{"layers_of": "NH", "formula": "HN", "series": "Only the coverage changes.", "face": "CoAl(110)", "about": "Part of a network of reactions for the thermal atomic layer deposition of CoAl on itself. The slab was cut from the crystal at rev-vdW-DF2's lattice (a = 2.839 Å), and is 6.2 Å thick, with its lowest 50% of atoms held and Al and Co outermost. It's the face that NiAl and RhAl have lowest in rev-vdW-DF2, and its surface energy is 5% above that of CoAl's own lowest, (210), at the middle of the film's range of chemical potentials. In rev-vdW-DF2's tests of this slab with Cl, CO and an adatom, a finer k-mesh than the energies' moved an energy of adsorption by up to 0.02 eV (0.8%), a wider cell (where the site was the same) by 0.006 eV (0.3%), and more held layers by 0.04 eV (1.9%), where the percentages are of those energies' mean size. The clean slab has no moment in rev-vdW-DF2, but r²SCAN+rVV10 has a magnetic state that is 41 meV an atom lower, which isn't used.", "method": "Plane-wave PAW DFT in our DFT code. rev-vdW-DF2 made the structures and vibrations, from starts that learned potentials proposed, and r²SCAN+rVV10, optB88-vdW and RPBE are single points on those structures. optB88-vdW is close kin to rev-vdW-DF2, so their agreement shows little. RPBE has no dispersion, so it binds large fragments too weakly, to the slab and to each other. A star marks what is adsorbed. Energies are electronic, with no zero-point energy unless they say so. PET-MAD ran with D3 dispersion. The slab is Al32Co32, with its lowest 32 atoms held, in a cell of 0.91 nm² by 22.5 Å, with a dipole correction. Its k-mesh is 2×2 shifted for structures and 3×3 shifted for energies, which are extrapolated from a Gaussian smearing of 0.2 eV. Each energy had a search for lower electronic states. rev-vdW-DF2's also tested for a magnet, and the other methods have spin only where it found one. Each layer is the lowest that was found with every copy whole and touching the slab, and with no atom of the slab over about 1.8 Å from its site. It has to repeat with the cell, so an order that doesn't fit is missed. Copies may not come within bonding distance, of about 1.25 single bonds, except by metal, Si or B atoms, or as bare P. Nothing here tests a layer against breaking up, or against a compound of the film.", "known_errors": ["Against 9 binding energies of H, O and small molecules on Ru, Rh and Ir, derived from measurements, the mean absolute error was 0.33 eV (29% of the mean size) in rev-vdW-DF2, 0.49 (43%) in r²SCAN+rVV10, 0.33 (29%) in optB88-vdW and 0.29 (25%) in RPBE. In rev-vdW-DF2, all of them were too strong. RPBE's error is mostly that of NH₃ and two alkanes, which it binds too weakly or not at all. In rev-vdW-DF2, 7 differences between them of over 0.2 eV (0.61 on average) were 25% off, and 100% had the right sign. So rev-vdW-DF2 missed our pass mark (0.2 eV and 25%, with differences under 50% off and 85% right in sign). Trends between faces are barely tested. No measured case had a halogen, a precursor or a large ligand, or was on Mo or a compound.", "Against the 7 densest layers seen in vacuum on Ru and Rh, the mean absolute error was 0.10 of a layer (17% of the mean size) in rev-vdW-DF2, 0.14 (23%) in r²SCAN+rVV10, 0.10 (17%) in optB88-vdW and 0.08 (14%) in RPBE. Ours end where one more molecule binds by under 30 kT, partly at assumed temperatures, and Cl's and Br's were 56% and 31% too dense in rev-vdW-DF2, though slow sticking may limit the measured ones. Against 2 measured falls of binding with coverage on Ru, the mean absolute error was 0.18 eV (41% of the mean size) in rev-vdW-DF2, 0.15 (34%) in r²SCAN+rVV10, 0.18 (40%) in optB88-vdW and 0.07 (16%) in RPBE. So rev-vdW-DF2 met our pass mark (20% in the layers, and 0.2 eV and 50% in the falls). No measured case was of a large ligand, or on Mo or a compound.", "For 42 random fragments and faces, a search twice as long from another seed differed by 0.010 eV a copy on average over 216 counts (4% of their mean change with coverage), and 0.24 at worst, where no atom of the slab had moved by over 0.8 Å. Where one had, it was 0.037 eV a copy on average over 69 counts (11% of their mean change with coverage), and 0.23 at worst.", "In 54 random cases with no spin in the narrower cells, VASP's r²SCAN+rVV10 gave the changes in a copy's mean energy with coverage within 0.011 eV of this program's on average (2.4% of their mean size), and 0.05 eV at worst."], "search": "At each count the learned potential PET-MAD began 64 to 96 relaxations, of ordered and random arrangements and of changes to the lowest. Another learned potential also ranked the lowest, with short anneals. DFT relaxed up to 4 of each count, and a lower one may exist.", "reaction": "NH3(g) → NH* + H2(g)", "how_to_read": "A further copy's energy is the mean for those added since the row before. Structures have z from the clean slab's highest atom. Distances between copies leave out H. Only the last listed copy vibrates, with everything else still, and it needn't be a typical one.", "clean_face_in_rev-vdW-DF2": {"sides_Å": [[9.83, 0.0], [-3.28, 9.27]], "repeats_of_its_smallest_cell": 8, "work_function_eV": 5.0, "highest_atoms_Å": "Al 4.92 6.95 -2.12; Al 0.00 6.95 -2.12; Al 3.28 4.64 -2.12; Al 6.56 2.32 -2.12; Al -1.64 4.64 -2.12; Al 1.64 2.32 -2.12; Al 1.64 9.27 -2.12; Al -3.28 9.27 -2.12; Co 5.74 4.64 -2.14; Co 0.82 4.64 -2.14; Co 4.10 2.32 -2.14; Co 4.10 9.27 -2.14; Co -0.82 2.32 -2.14; Co -0.82 9.27 -2.14; Co 2.46 6.95 -2.14; Co -2.46 6.95 -2.14; Al 6.56 5.80 0.00; Al 1.64 5.79 0.00; Al 4.92 3.48 0.00; Al 8.19 1.16 0.00; Al 0.00 3.48 0.00; Al 3.28 1.16 0.00; Al 3.28 8.11 0.00; Al -1.64 8.11 0.00; Co 4.10 5.80 -0.20; Co -0.82 5.80 -0.20; Co 2.46 3.48 -0.20; Co 5.74 1.16 -0.20; Co 7.37 3.48 -0.20; Co 0.82 1.16 -0.20; Co 0.82 8.11 -0.20; Co 5.73 8.11 -0.20"}, "layers": [{"copies": 1, "per_nm²": 1.1, "each_further_copy_eV": {"rev-vdW-DF2": -0.51, "r²SCAN+rVV10": -0.53, "optB88-vdW": -0.55, "RPBE": 0.03, "range": "0.58 eV, 143% of their mean size (0.04 eV without RPBE)", "signs": "too near zero to tell"}, "in_rev-vdW-DF2": {"copies_by_their_bonds": {"N to 1 Al and 2 Co": 1}, "bonds_to_the_slab_Å": {"N–Al": "1.85", "N–Co": "1.92"}, "mean_bader_charge_e": -1.06, "work_function_eV": 4.75, "largest_move_of_a_slab_atom_Å": 0.23, "the_last_copy's_wavenumbers_cm-1": "354 444 551 699 719 3418", "structure_Å": "N 7.67 5.01 1.06; H 7.84 4.89 2.06"}}, {"copies": 4, "per_nm²": 4.4, "each_further_copy_eV": {"rev-vdW-DF2": -0.58, "r²SCAN+rVV10": -0.69, "optB88-vdW": -0.63, "RPBE": -0.04, "range": "0.65 eV, 134% of their mean size (0.11 eV without RPBE)", "signs": "agree"}, "mean_of_all_copies_eV": {"rev-vdW-DF2": -0.56, "r²SCAN+rVV10": -0.65, "optB88-vdW": -0.61, "RPBE": -0.02}, "in_rev-vdW-DF2": {"copies_by_their_bonds": {"N to 1 Al and 2 Co": 4}, "bonds_to_the_slab_Å": {"N–Al": "1.83", "N–Co": "1.93"}, "to_the_nearest_other_copy_Å": "3.74", "mean_bader_charge_e": -1.07, "work_function_eV": 4.04, "largest_move_of_a_slab_atom_Å": 0.27, "the_last_copy's_wavenumbers_cm-1": "333 478 573 716 736 3426", "structure_Å": "N 4.27 0.46 1.04; H 4.41 0.36 2.05; N 3.92 4.18 1.04; H 3.78 4.28 2.05; N 7.55 5.09 1.04; H 7.69 4.99 2.05; N 10.48 -0.46 1.04; H 10.34 -0.36 2.05"}}, {"copies": 6, "per_nm²": 6.6, "each_further_copy_eV": {"rev-vdW-DF2": -0.41, "r²SCAN+rVV10": -0.56, "optB88-vdW": -0.47, "RPBE": 0.15, "range": "0.71 eV, 179% of their mean size (0.15 eV without RPBE)", "signs": "differ, but only by RPBE's"}, "mean_of_all_copies_eV": {"rev-vdW-DF2": -0.51, "r²SCAN+rVV10": -0.62, "optB88-vdW": -0.56, "RPBE": 0.04}, "in_rev-vdW-DF2": {"copies_by_their_bonds": {"N to 1 Al and 2 Co": 4, "N to 2 Al and 2 Co": 2}, "bonds_to_the_slab_Å": {"N–Al": "1.83 to 2.02", "N–Co": "1.90 to 2.03"}, "to_the_nearest_other_copy_Å": "3.09 to 3.18", "mean_bader_charge_e": -1.16, "work_function_eV": 3.53, "largest_move_of_a_slab_atom_Å": 0.46, "the_last_copy_is_bonded": "N to 1 Al and 2 Co", "the_last_copy's_wavenumbers_cm-1": "359 464 575 707 727 3406", "structure_Å": "N 9.36 0.59 1.09; H 9.55 0.55 2.09; N 2.46 4.93 1.07; H 2.56 4.76 2.07; N -1.08 4.01 1.06; H -1.25 4.05 2.07; N 4.89 6.97 0.84; H 4.87 6.99 1.87; N -0.03 7.00 0.85; H -0.03 7.00 1.88; N 4.48 0.55 1.11; H 4.67 0.50 2.12"}}, {"copies": 8, "per_nm²": 8.8, "each_further_copy_eV": {"rev-vdW-DF2": -0.1, "r²SCAN+rVV10": -0.35, "optB88-vdW": -0.13, "RPBE": 0.45, "range": "0.80 eV, 311% of their mean size (0.25 eV without RPBE)", "signs": "differ, but only by RPBE's"}, "mean_of_all_copies_eV": {"rev-vdW-DF2": -0.41, "r²SCAN+rVV10": -0.55, "optB88-vdW": -0.45, "RPBE": 0.14}, "in_rev-vdW-DF2": {"copies_by_their_bonds": {"N to 1 Al and 2 Co": 4, "N to 2 Al and 2 Co": 4}, "bonds_to_the_slab_Å": {"N–Al": "1.83 to 1.99", "N–Co": "1.90 to 1.95"}, "to_the_nearest_other_copy_Å": "2.99", "mean_bader_charge_e": -1.18, "work_function_eV": 3.06, "moment_of_the_cell_μB": 3.05, "largest_move_of_a_slab_atom_Å": 0.31, "the_last_copy_is_bonded": "N to 2 Al and 2 Co", "the_last_copy's_wavenumbers_cm-1": "390 493 529 783 897 3326", "structure_Å": "N 5.86 2.81 1.09; H 6.00 2.71 2.10; N 3.23 4.67 0.85; H 3.28 4.64 1.87; N -0.70 7.45 1.09; H -0.55 7.35 2.10; N 9.79 0.03 0.85; H 9.83 0.00 1.87; N 2.33 1.83 1.09; H 2.19 1.94 2.10; N -1.60 4.61 0.85; H -1.64 4.64 1.87; N 5.61 6.46 1.09; H 5.46 6.56 2.10; N 1.68 9.24 0.85; H 1.63 9.28 1.87"}}, {"copies": 10, "per_nm²": 11.0, "each_further_copy_eV": {"rev-vdW-DF2": 0.27, "r²SCAN+rVV10": 0.27, "optB88-vdW": 0.1, "RPBE": 0.84, "range": "0.74 eV, 200% of their mean size (0.17 eV without RPBE)", "signs": "agree"}, "mean_of_all_copies_eV": {"rev-vdW-DF2": -0.27, "r²SCAN+rVV10": -0.39, "optB88-vdW": -0.34, "RPBE": 0.28}, "in_rev-vdW-DF2": {"copies_by_their_bonds": {"N to 1 Al and 2 Co": 4, "N to 2 Al and 1 Co": 4, "N to 2 Al and 2 Co": 2}, "bonds_to_the_slab_Å": {"N–Al": "1.79 to 1.95", "N–Co": "1.88 to 1.94"}, "to_the_nearest_other_copy_Å": "2.70 to 2.94", "mean_bader_charge_e": -1.2, "work_function_eV": 3.17, "moment_of_the_cell_μB": 3.89, "largest_move_of_a_slab_atom_Å": 0.34, "the_last_copy_is_bonded": "N to 2 Al and 1 Co", "the_last_copy's_wavenumbers_cm-1": "402 531 599 731 747 3374", "structure_Å": "N 9.11 0.51 1.01; H 9.36 0.33 1.99; N 6.61 2.28 0.81; H 6.76 2.17 1.83; N 6.87 7.30 1.12; H 6.59 7.40 2.10; N 2.55 5.15 1.01; H 2.81 4.97 1.99; N -0.99 4.18 1.09; H -1.15 4.29 2.09; N 0.05 6.92 0.81; H 0.20 6.81 1.83; N 5.25 5.00 1.12; H 5.05 5.22 2.10; N 3.60 2.66 1.12; H 3.32 2.77 2.10; N 2.28 8.81 1.09; H 2.12 8.93 2.09; N 1.97 0.36 1.13; H 1.77 0.59 2.10"}}, {"copies": 12, "per_nm²": 13.2, "mean_of_all_copies_eV": {"rev-vdW-DF2": -0.06, "r²SCAN+rVV10": -0.18, "optB88-vdW": -0.13, "RPBE": 0.53}, "in_rev-vdW-DF2": {"copies_by_their_bonds": {"N to 2 Al and 2 Co": 6, "N to 1 Al and 2 Co": 4, "N to 2 Al and 1 Co": 2}, "bonds_to_the_slab_Å": {"N–Al": "1.79 to 2.49", "N–Co": "1.86 to 2.14"}, "to_the_nearest_other_copy_Å": "2.66 to 2.88", "mean_bader_charge_e": -1.17, "work_function_eV": 2.85, "largest_move_of_a_slab_atom_Å": 1.33, "the_last_copy_is_bonded": "N to 2 Al and 2 Co", "the_last_copy's_wavenumbers_cm-1": "373 465 622 733 833 3369", "structure_Å": "N 5.66 4.67 0.88; H 5.74 4.77 1.90; N 7.32 7.01 0.88; H 7.24 6.91 1.90; N 9.24 0.47 1.03; H 9.33 0.37 2.05; N 2.63 5.04 1.04; H 2.76 4.99 2.05; N 1.84 9.13 1.32; H 2.44 8.70 2.04; N 2.00 0.19 1.51; H 1.46 0.11 2.37; N 6.69 2.15 0.80; H 6.69 2.13 1.83; N 0.20 6.88 0.80; H 0.22 6.89 1.83; N 3.77 2.68 1.51; H 3.66 3.22 2.37; N -1.23 4.34 1.14; H -1.46 4.51 2.13; N 1.12 2.68 1.06; H 1.26 2.59 2.07; N 4.56 7.21 0.81; H 4.72 7.09 1.82"}}, {"copies": 13, "per_nm²": 14.3, "mean_of_all_copies_eV": {"rev-vdW-DF2": 0.18, "r²SCAN+rVV10": 0.06, "optB88-vdW": 0.12, "RPBE": 0.79}, "in_rev-vdW-DF2": {"copies_by_their_bonds": {"N to 1 Al and 2 Co": 5, "N to 2 Al and 2 Co": 5, "N to 2 Al and 1 Co": 2, "H to 2 Al; N to 2 Al and 2 Co": 1}, "bonds_to_the_slab_Å": {"H–Al": "1.81 to 1.83", "N–Al": "1.81 to 2.15", "N–Co": "1.87 to 2.09"}, "to_the_nearest_other_copy_Å": "2.54 to 2.76", "mean_bader_charge_e": -1.16, "work_function_eV": 2.9, "largest_move_of_a_slab_atom_Å": 0.63, "the_last_copy_is_bonded": "N to 2 Al and 2 Co", "the_last_copy's_wavenumbers_cm-1": "467 518 578 750 928 3318", "structure_Å": "N 7.63 5.07 1.00; H 7.80 4.93 2.00; N 4.79 0.31 1.42; H 5.29 0.22 2.31; N 4.28 9.23 0.91; H 4.28 9.16 1.93; N -0.45 2.06 1.39; H -0.19 1.82 2.35; N 3.97 4.07 1.05; H 3.84 4.18 2.06; N 5.20 6.77 0.67; H 5.13 6.84 1.70; N 2.18 1.89 1.12; H 1.93 2.11 2.09; N -0.27 9.07 -0.34; H -0.81 9.33 0.53; N -2.62 8.87 1.06; H -2.86 8.98 2.06; N -0.13 6.89 0.95; H -0.16 6.64 1.95; N 1.30 4.35 1.38; H 1.62 4.21 2.34; N 2.61 6.83 1.03; H 2.74 6.80 2.05; N 6.51 2.50 0.77; H 6.51 2.58 1.80"}}, {"copies": 14, "per_nm²": 15.4, "mean_of_all_copies_eV": {"rev-vdW-DF2": 0.38, "r²SCAN+rVV10": 0.29, "optB88-vdW": 0.31, "RPBE": 0.99}, "in_rev-vdW-DF2": {"copies_by_their_bonds": {"N to 1 Al and 2 Co": 5, "N to 2 Al and 2 Co": 4, "N to 2 Al and 1 Co": 4, "H to 1 Al; N to 3 Al and 2 Co": 1}, "bonds_to_the_slab_Å": {"H–Al": "2.00", "N–Al": "1.81 to 2.08", "N–Co": "1.81 to 2.06"}, "to_the_nearest_other_copy_Å": "2.33 to 2.82", "mean_bader_charge_e": -1.15, "work_function_eV": 2.87, "moment_of_the_cell_μB": 0.0, "largest_move_of_a_slab_atom_Å": 1.18, "the_last_copy_is_bonded": "N to 2 Al and 2 Co", "the_last_copy's_wavenumbers_cm-1": "456 517 609 793 920 3285", "structure_Å": "N 2.37 6.91 0.86; H 2.25 6.88 1.88; N 6.29 2.51 1.24; H 6.84 2.12 2.01; N -0.22 7.11 1.16; H 0.13 6.86 2.10; N 3.28 2.64 1.64; H 2.88 2.39 2.54; N 1.95 0.31 1.23; H 1.61 0.42 2.20; N 4.47 7.89 1.08; H 4.71 7.75 2.07; N 9.10 0.52 0.91; H 9.24 0.42 1.92; N 0.83 4.73 0.86; H 0.82 4.85 1.88; N 0.60 2.43 1.08; H 0.82 2.25 2.07; N 3.51 4.47 -0.07; H 3.16 4.72 0.89; N 5.15 5.30 1.64; H 5.27 5.76 2.54; N 6.91 7.33 1.23; H 6.69 7.61 2.20; N 8.04 4.67 0.81; H 8.14 4.57 1.83; N 1.56 9.40 0.81; H 1.68 9.34 1.83"}}], "denser_layers": "The search stopped once further copies bound over 3.5 eV more weakly than a lone one on PET-MAD. The last rows may lie past any real saturation.", "whether_the_methods_agree_on_further_copies": {"margin_eV": 0.05, "on_each_member's_sign": {"agree": 1, "disagree": 2, "too_close_to_tell": 2}, "on_each_pair's_order": {"agree": 9, "disagree": 0, "too_close_to_tell": 1}}, "doubts": ["Some of these results are doubtful; see the notes after them."], "notes_on_the_results": {"doubts": ["The layer of 8 has a moment, but r²SCAN+rVV10 would make the whole slab a magnet. So that method ran without spin, and its energy includes rev-vdW-DF2's change with spin, of -0.03 eV.", "The layer of 8 has a moment in RPBE that differs from rev-vdW-DF2's by over 2 μB, so that energy may include the slab's own magnetism.", "The layer of 10 has a moment, but r²SCAN+rVV10 would make the whole slab a magnet. So that method ran without spin, and its energy includes rev-vdW-DF2's change with spin, of -0.14 eV.", "The layer of 10 had the program's warning on its electronic state: unconfirmed state.", "The layer of 14 has a moment, but r²SCAN+rVV10 would make the whole slab a magnet. So that method ran without spin, and its energy includes rev-vdW-DF2's change with spin, of -0.01 eV.", "With 12, 14 in the cell, atoms of the slab move by up to 1.3 Å, which the listed structures don't show. So those energies include a lifting of atoms or a rebuilding of the face, which wasn't searched for itself. They can lie several eV a cell above the lowest, so no further copy's energy is listed between such a row and the next."]}, "run_times": ["a search for a fragment's layers with the learned potential PET-MAD (92 atoms): 1,616 s on 16 vCPUs (AMD EPYC).", "anneals by molecular dynamics, and relaxations with a learned potential, and not DFT, 8 runs (66 to 92 atoms): 84 to 126 s each on one shared H100.", "relaxations with a learned potential, and not DFT, 8 runs (66 to 92 atoms): 1 to 5 s each on one shared H100.", "rev-vdW-DF2 relaxation of a slab in our DFT code, 32 runs (64 to 92 atoms): 17 to 132 s each on 16 vCPUs (AMD EPYC).", "rev-vdW-DF2 single point on a slab in our DFT code, with a search for lower electronic states, 14 runs (64 to 92 atoms): 11 to 1,325 s each on 16 vCPUs (AMD EPYC, Intel Xeon).", "r²SCAN+rVV10 single point on a slab in our DFT code, with a search for lower electronic states, 9 runs (64 to 92 atoms): 62 to 141 s each on 16 vCPUs (AMD EPYC).", "optB88-vdW single point on a slab in our DFT code, with a search for lower electronic states, 9 runs (64 to 92 atoms): 23 to 658 s each on 16 vCPUs (AMD EPYC).", "RPBE single point on a slab in our DFT code, with a search for lower electronic states, 9 runs (64 to 92 atoms): 15 to 989 s each on 16 vCPUs (AMD EPYC).", "rev-vdW-DF2 force constants of an adsorbate by finite differences in our DFT code, 8 runs (66 to 92 atoms): 130 to 266 s each on 16 vCPUs (AMD EPYC)."]}